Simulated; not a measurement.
{"formula": "LiV3Cl8", "space_group": "R-3m", "property": "orbital make-up of the electronic states", "method": {"name": "r²SCAN+U+rVV10 (U = 1 eV on V), with Löwdin's projections of the states", "program": "our DFT code", "known_error": "In our tests on eleven compounds of Cr to Ni, VASP's U, which acts on other orbitals than our DFT code's, gave the d states 1 to 9 points more of the valence edge, in one made the lowest empty state another band's, and moved the d states' centre up by up to 0.4 eV and the anion's p down by up to 0.6 in the five where those were compared, while another choice of orbitals often changes a share by 10 to 60% of itself."}, "notes": ["Our DFT code projects the states on free atoms' orbitals, made orthogonal by Löwdin's method, and our own script averages over energy, so counts and shares are approximate.", "A shell's centre is the mean energy of the middle 80% of its filled states, over all its element's atoms, and its marks are the means around their 10% and 90% points. Its count includes its share of the bonds, so a formally empty shell has one too.", "Energies are from the Fermi level, and states are counted down to −17 eV. A shell may have gaps between its marks, so its centre is a mean and needn't be a level. Weight in a distant band can pull a mark far out, and the centre too.", "The U lowers the filled states of the shell that it acts on and raises the empty ones, so these figures depend on its size.", "Densities of states are of both spins, and are converged to about 5%, except beside narrow peaks and in dips. Those at the Fermi level are averaged over about 0.1 eV, so beside a steep edge they take in its tail.", "The rest of the states lies in shells that aren't named, such as most elements' outer s, or in no orbital, as between the atoms. Most metals' empty p shells aren't projected on, so their neighbours' counts and shares take in part of that weight.", "The remaining notes are on the crystal's structure and ground state.", "r²SCAN+U+rVV10 can choose the wrong magnetic order, or give one to a crystal that really has none."], "caution": "The crystal's structure or ground state is in some doubt; see the notes after the results.", "values": {"filled_shells": {"V 3d": {"electrons_per_atom": 3.5, "centre_eV": -1.69, "lower_mark_eV": -5.1, "upper_mark_eV": -0.3}, "Cl 3p": {"electrons_per_atom": 5.5, "centre_eV": -3.9, "lower_mark_eV": -5.3, "upper_mark_eV": -2.6}}, "states_at_the_fermi_level_per_eV_per_atom": 0.27, "mean_states_per_eV_per_atom_in_ranges_from_the_fermi_level": {"−1.5 to 0 eV": 0.44, "−0.3 to 0 eV": 0.43, "0 to 0.3 eV": 0.28, "0 to 1.5 eV": 0.056}, "shares_at_the_fermi_level_percent": {"V 3d": 83, "Cl 3p": 16, "the rest": 1}, "states_at_the_fermi_level_per_eV_per_atom_of_its_element": {"V 3d": 0.89, "Cl 3p": 0.064}}, "structure": {"cell": {"a": 7.179, "c": 17.241}, "sites": [["Li", "3a", 0, 0, 0], ["V", "9e", 0.5, 0, 0], ["Cl", "6c", 0, 0, 0.2529], ["Cl", "18h", 0.1613, 0.8387, 0.5894]], "relaxed_in": "r²SCAN+U+rVV10 (U = 1 eV on V)", "starting_structure": "a guess, made by putting other elements into another crystal's structure, and relaxing or resizing it with learned potentials"}, "ground_state": {"method": "r²SCAN+U+rVV10", "program": "our DFT code", "energy_above_hull_meV_per_atom": 0, "magnetic_order": "ferromagnetic", "kind_of_order_is_decided_in_this_method": false}, "repeats": [{"of": "the analysis of the shells", "report": ["Our own script projected VASP's r²SCAN+U+rVV10 states of our DFT code's structure on free atoms' orbitals, made orthogonal by Löwdin's method, so counts and shares are approximate.", "VASP can't search for the lowest filling of the d orbitals, so it was started from the one that our DFT code found, and kept that.", "Filled states per atom, of the shells that this analysis covers, with their centre, and in brackets their mean energies around the 10% and the 90% mark: V 3d, 3.6 electrons at −1.68 eV (−5.25 to −0.26); Cl 3p, 5.5 electrons at −4.09 eV (−5.45 to −2.79).", "Energies are from the Fermi level, and states are counted down to −17 eV. A shell may have gaps between its marks, and a little weight in a distant band can pull either one far out.", "VASP's U acts on other orbitals than our DFT code's. In our tests on eleven crystals it gave the metal's d states 1 to 9 percentage points more of the valence edge, and in one the lowest empty state was another band's. It put the d states' centre up to 0.4 eV higher in the five where that was compared, and in two of those the anion's p centre 0.3 to 0.6 eV lower."]}, {"of": "the analysis of the Fermi level", "report": ["Our own script projected VASP's r²SCAN+U+rVV10 states of our DFT code's structure on free atoms' orbitals, made orthogonal by Löwdin's method, so counts and shares are approximate.", "VASP can't search for the lowest filling of the d orbitals, so it was started from the one that our DFT code found, and kept that.", "States at the Fermi level, per eV and per atom of each element: V 3d 0.961 and Cl 3p 0.063. So the states there are 84% V 3d, 15% Cl 3p and 1% in other orbitals.", "All the states, of both spins, per eV and atom: 0.286 at the Fermi level. Below it they average 0.456 over 0.3 eV and 0.444 over 1.5 eV, and above it 0.278 and 0.056.", "Within 1.5 eV of the Fermi level, and averaged over about 0.1 eV, that density is highest (1.25) at −0.60 eV, and stays above half of that from −0.72 to −0.48 eV. It is lowest (0.000) at the upper end of that range.", "VASP's U acts on other orbitals than our DFT code's. In our tests on eleven crystals it gave the metal's d states 1 to 9 percentage points more of the valence edge, and in one the lowest empty state was another band's. It put the d states' centre up to 0.4 eV higher in the five where that was compared, and in two of those the anion's p centre 0.3 to 0.6 eV lower."]}], "notes_on_the_results": {"notes": ["Within 1.5 eV of the Fermi level the density of states, per eV and atom and averaged over about 0.1 eV, is highest (1.22) at −0.60 eV. It stays above half of that from −0.78 to −0.53 eV. Within 1.5 eV of the Fermi level it is lowest (0.000) at +1.40 eV.", "The remaining notes are on the crystal's structure and ground state.", "The crystal's relaxation began in space group C2/m with 12 atoms in the primitive cell, and ended within 0.03 Å of the higher symmetry of space group R-3m.", "The magnetic order is undecided, since the lowest states are too close to rank with confidence.", "The electrons with a U may settle in several states, and this is the lowest that a search found in this cell.", "The ground state's Fermi level lies about 0.2 eV below a gap of about 2.4 eV, with 1 hole between them for every 12 atoms.", "The crystal comes out as a metal with its U, which suits insulators: a U favours moments, and an order of charges or orbitals that would open a gap can be missed."]}, "run_times": {"this_property": ["Our DFT code, r²SCAN+U+rVV10 single point with density of states (12 atoms, 6×6×6 k-mesh, 11×11×11 k-mesh for the density of states, spin-polarised): 41 s on 16 vCPUs (AMD EPYC)."]}}